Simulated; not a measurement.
{"material": "amorphous SmYO₃ on 4H-SiC", "family": "amorphous insulators on GaN and silicon carbide", "design": {"channel": "4H-SiC", "host": "Y", "guest": "Sm", "share": 0.5, "nitrogen": 0}, "what": "one periodic stack of partly crystallised SmYO₃ and 4H-SiC(0001), with two interfaces", "formula": "Sm18Y18C120H24O66Si120", "method": "Quenched from the melt with the learned potential PET-MAD, and partly relaxed in r²SCAN (our DFT code) with the channel's inner planes held. The barriers use this stack's line-up, HSE06 edges for the channel, and dielectric-dependent PBE0 edges for the vibrating glass. The channel is two mirrored halves, whose backs are capped with hydrogen and face each other across a gap.", "check_against_measurements": {"summary": "Barriers for holes were compared with 18 photoemission values from three groups, mostly of simple oxides on GaN. A change of insulator within one group's values was 0.63 eV off, against 1.03 eV for predicting no change, but among the metal oxides alone it was hardly better than predicting no change. Barriers for electrons failed the same check (1.6 eV off, no better than no change), and oxynitrides, the interface's own dipole and the other properties are unchecked.", "properties": {"barrier for holes": {"bar": "missed, with an error in a change of 0.63 eV, where 0.5 was allowed and predicting no change gives 1.03", "least_change_taken_as_resolved": "0.65 eV"}}, "failed": {"barrier for electrons": "an error in a change of 1.63 eV, against a bar of 0.50 and 1.60 for predicting no change"}}, "known_limit": "Against 12 measured cases on GaN and SiC, ten of this method's conduction edges were within about 0.8 eV, as often high as low. MgO's was about 3 eV too low, and that of an oxide of Al and Ti 1.5 eV too high. So a change in the barrier for electrons between insulators was no better than predicting none. Where our DFT code holds a lanthanide's 4f shell in the core, it uses pslibrary's PAW files with an added f projector. That projector was set by agreement with VASP, so a repeat in VASP isn't wholly independent.", "caveats": ["The learned potential treated Sm as Y. DFT has Sm with its 4f shell in the core, so the edges leave out any 4f levels.", "By our own rule, a cell is partly crystallised if its cations' strongest Bragg peak is over half a perfect crystal's. Glassy ones have 0.15 to 0.4 of it, and some lie between.", "The hybrid's gaps of these glasses can miss those of real films by about 2 eV either way. Silica's is 9.9 eV against a measured 8.9 (Afanas'ev and Stesmans, 2000), and MgO's barriers on GaN are 2.3 eV for holes and 0.1 for electrons, against a measured 1.2 and 2.8 (Supardan and colleagues, 2019)."], "caution": "Some of these results are doubtful; see the notes after them.", "quench_ps": 13.8, "partly_crystallised": true, "strongest_bragg_peak_of_the_cations": 0.581, "barriers_ev": {"electrons": -0.65, "holes": 2.945}, "r2scan_gap_at_one_k_point_ev": 2.15, "largest_force_left_ev_angstrom": 0.356, "structure_from_learned_potential": {"lattice_angstrom": [[9.228, 5.328, 0.0], [-9.228, 5.328, 0.0], [0.0, 0.0, 45.113]], "sites_fractional": [["Si", 0.0048, 0.505, 0.6085], ["Si", 0.1712, 0.8375, 0.6061], ["Si", 0.9998, 0.9991, 0.6071], ["Si", 0.1681, 0.3308, 0.6079], ["Si", 0.3352, 0.6654, 0.6067], ["Si", 0.3336, 0.168, 0.6055], ["Si", 0.5025, 0.5026, 0.6089], ["Si", 0.6646, 0.833, 0.6088], ["Si", 0.4997, 0.0024, 0.6086], ["Si", 0.6675, 0.3355, 0.608], ["Si", 0.8387, 0.671, 0.6083], ["Si", 0.8337, 0.1684, 0.6081], ["C", 0.1693, 0.6679, 0.5933], ["C", 0.3373, 0.0033, 0.5926], ["C", 0.1654, 0.1656, 0.5928], ["C", 0.3347, 0.4983, 0.5936], ["C", 0.5008, 0.8357, 0.5941], ["C", 0.5025, 0.3368, 0.5938], ["C", 0.6689, 0.6688, 0.5946], ["C", 0.8319, 1.0, 0.5943], ["C", 0.667, 0.1682, 0.5942], ["C", 0.8356, 0.5017, 0.5944], ["C", 0.0022, 0.835, 0.593], ["C", 0.0019, 0.3353, 0.5947], ["Si", 0.1668, 0.6664, 0.5516], ["Si", 0.3343, 0.0004, 0.5513], ["Si", 0.1661, 0.1664, 0.5514], ["Si", 0.3336, 0.4994, 0.5518], ["Si", 0.5003, 0.8341, 0.552], ["Si", 0.5008, 0.3345, 0.5518], ["Si", 0.6669, 0.6671, 0.5523], ["Si", 0.8327, 0.9997, 0.5521], ["Si", 0.6665, 0.1668, 0.552], ["Si", 0.8337, 0.5002, 0.5522], ["Si", 0.0, 0.8335, 0.5515], ["Si", 0.0003, 0.3338, 0.5522], ["C", 0.1667, 0.5, 0.5378], ["C", 0.3333, 0.8333, 0.5378], ["C", 0.1667, 1.0, 0.5378], ["C", 0.3333, 0.3333, 0.5378], ["C", 0.5, 0.6667, 0.5378], ["C", 0.5, 0.1667, 0.5378], ["C", 0.6667, 0.5, 0.5378], ["C", 0.8333, 0.8333, 0.5378], ["C", 0.6667, 1.0, 0.5378], ["C", 0.8333, 0.3333, 0.5378], ["C", 0.0, 0.6667, 0.5378], ["C", 0.0, 0.1667, 0.5378], ["Si", 0.1667, 0.5, 0.4958], ["Si", 0.3333, 0.8333, 0.4958], ["Si", 0.1667, 1.0, 0.4958], ["Si", 0.3333, 0.3333, 0.4958], ["Si", 0.5, 0.6667, 0.4958], ["Si", 0.5, 0.1667, 0.4958], ["Si", 0.6667, 0.5, 0.4958], ["Si", 0.8333, 0.8333, 0.4958], ["Si", 0.6667, 1.0, 0.4958], ["Si", 0.8333, 0.3333, 0.4958], ["Si", 0.0, 0.6667, 0.4958], ["Si", 0.0, 0.1667, 0.4958], ["C", 0.1667, 0.6667, 0.4819], ["C", 0.3333, 0.0, 0.4819], ["C", 0.1667, 0.1667, 0.4819], ["C", 0.3333, 0.5, 0.4819], ["C", 0.5, 0.8333, 0.4819], ["C", 0.5, 0.3333, 0.4819], ["C", 0.6667, 0.6667, 0.4819], ["C", 0.8333, 0.0, 0.4819], ["C", 0.6667, 0.1667, 0.4819], ["C", 0.8333, 0.5, 0.4819], ["C", 0.0, 0.8333, 0.4819], ["C", 0.0, 0.3333, 0.4819], ["Si", 0.1667, 0.6667, 0.44], ["Si", 0.3333, 0.0, 0.44], ["Si", 0.1667, 0.1667, 0.44], ["Si", 0.3333, 0.5, 0.44], ["Si", 0.5, 0.8333, 0.44], ["Si", 0.5, 0.3333, 0.44], ["Si", 0.6667, 0.6667, 0.44], ["Si", 0.8333, 0.0, 0.44], ["Si", 0.6667, 0.1667, 0.44], ["Si", 0.8333, 0.5, 0.44], ["Si", 0.0, 0.8333, 0.44], ["Si", 0.0, 0.3333, 0.44], ["C", 1.0, 0.5, 0.4262], ["C", 0.1667, 0.8333, 0.4262], ["C", 0.0, 0.0, 0.4262], ["C", 0.1667, 0.3333, 0.4262], ["C", 0.3333, 0.6667, 0.4262], ["C", 0.3333, 0.1667, 0.4262], ["C", 0.5, 0.5, 0.4262], ["C", 0.6667, 0.8333, 0.4262], ["C", 0.5, 1.0, 0.4262], ["C", 0.6667, 0.3333, 0.4262], ["C", 0.8333, 0.6667, 0.4262], ["C", 0.8333, 0.1667, 0.4262], ["Si", 1.0, 0.5, 0.3842], ["Si", 0.1667, 0.8333, 0.3842], ["Si", 0.0, 0.0, 0.3842], ["Si", 0.1667, 0.3333, 0.3842], ["Si", 0.3333, 0.6667, 0.3842], ["Si", 0.3333, 0.1667, 0.3842], ["Si", 0.5, 0.5, 0.3842], ["Si", 0.6667, 0.8333, 0.3842], ["Si", 0.5, 1.0, 0.3842], ["Si", 0.6667, 0.3333, 0.3842], ["Si", 0.8333, 0.6667, 0.3842], ["Si", 0.8333, 0.1667, 0.3842], ["C", 0.1667, 0.6667, 0.3702], ["C", 0.3333, 0.0, 0.3702], ["C", 0.1667, 0.1667, 0.3702], ["C", 0.3333, 0.5, 0.3702], ["C", 0.5, 0.8333, 0.3702], ["C", 0.5, 0.3333, 0.3702], ["C", 0.6667, 0.6667, 0.3702], ["C", 0.8333, 0.0, 0.3702], ["C", 0.6667, 0.1667, 0.3702], ["C", 0.8333, 0.5, 0.3702], ["C", 0.0, 0.8333, 0.3702], ["C", 0.0, 0.3333, 0.3702], ["H", 0.1667, 0.6667, 0.3465], ["H", 0.3333, 0.0, 0.3465], ["H", 0.1667, 0.1667, 0.3465], ["H", 0.3333, 0.5, 0.3465], ["H", 0.5, 0.8333, 0.3465], ["H", 0.5, 0.3333, 0.3465], ["H", 0.6667, 0.6667, 0.3465], ["H", 0.8333, 0.0, 0.3465], ["H", 0.6667, 0.1667, 0.3465], ["H", 0.8333, 0.5, 0.3465], ["H", 0.0, 0.8333, 0.3465], ["H", 0.0, 0.3333, 0.3465], ["Si", 0.0007, 0.5092, 0.0008], ["Si", 0.1719, 0.8396, 0.9993], ["Si", 0.9957, 0.9987, 0.9983], ["Si", 0.1652, 0.3407, 0.9987], ["Si", 0.3322, 0.6696, 0.9996], ["Si", 0.332, 0.1704, 0.9985], ["Si", 0.5006, 0.5013, 0.001], ["Si", 0.6646, 0.8324, 0.0], ["Si", 0.5062, 0.9994, 0.0011], ["Si", 0.6623, 0.328, 0.0004], ["Si", 0.8336, 0.6669, 0.9986], ["Si", 0.8363, 0.174, 0.0005], ["C", 0.1684, 0.6727, 0.0142], ["C", 0.3379, 0.0057, 0.0129], ["C", 0.1641, 0.1693, 0.0121], ["C", 0.3328, 0.502, 0.0135], ["C", 0.4996, 0.8319, 0.0148], ["C", 0.4975, 0.3329, 0.014], ["C", 0.6688, 0.6683, 0.0138], ["C", 0.8322, 0.002, 0.0131], ["C", 0.6682, 0.167, 0.015], ["C", 0.8295, 0.4997, 0.0138], ["C", 0.0008, 0.8345, 0.0126], ["C", 0.0017, 0.3404, 0.014], ["Si", 0.1672, 0.668, 0.0558], ["Si", 0.3341, 0.0012, 0.0554], ["Si", 0.1663, 0.1673, 0.0549], ["Si", 0.3329, 0.5001, 0.0555], ["Si", 0.4999, 0.8328, 0.0561], ["Si", 0.4991, 0.3328, 0.0558], ["Si", 0.6674, 0.6671, 0.0557], ["Si", 0.8331, 0.0002, 0.0554], ["Si", 0.6671, 0.1667, 0.0562], ["Si", 0.8325, 0.5001, 0.0556], ["Si", 1.0, 0.8333, 0.0551], ["Si", 0.0006, 0.3347, 0.0558], ["C", 0.1667, 0.5, 0.0696], ["C", 0.3333, 0.8333, 0.0696], ["C", 0.1667, 1.0, 0.0696], ["C", 0.3333, 0.3333, 0.0696], ["C", 0.5, 0.6667, 0.0696], ["C", 0.5, 0.1667, 0.0696], ["C", 0.6667, 0.5, 0.0696], ["C", 0.8333, 0.8333, 0.0696], ["C", 0.6667, 1.0, 0.0696], ["C", 0.8333, 0.3333, 0.0696], ["C", 0.0, 0.6667, 0.0696], ["C", 0.0, 0.1667, 0.0696], ["Si", 0.1667, 0.5, 0.1116], ["Si", 0.3333, 0.8333, 0.1116], ["Si", 0.1667, 1.0, 0.1116], ["Si", 0.3333, 0.3333, 0.1116], ["Si", 0.5, 0.6667, 0.1116], ["Si", 0.5, 0.1667, 0.1116], ["Si", 0.6667, 0.5, 0.1116], ["Si", 0.8333, 0.8333, 0.1116], ["Si", 0.6667, 1.0, 0.1116], ["Si", 0.8333, 0.3333, 0.1116], ["Si", 0.0, 0.6667, 0.1116], ["Si", 0.0, 0.1667, 0.1116], ["C", 0.1667, 0.6667, 0.1256], ["C", 0.3333, 0.0, 0.1256], ["C", 0.1667, 0.1667, 0.1256], ["C", 0.3333, 0.5, 0.1256], ["C", 0.5, 0.8333, 0.1256], ["C", 0.5, 0.3333, 0.1256], ["C", 0.6667, 0.6667, 0.1256], ["C", 0.8333, 0.0, 0.1256], ["C", 0.6667, 0.1667, 0.1256], ["C", 0.8333, 0.5, 0.1256], ["C", 0.0, 0.8333, 0.1256], ["C", 0.0, 0.3333, 0.1256], ["Si", 0.1667, 0.6667, 0.1674], ["Si", 0.3333, 0.0, 0.1674], ["Si", 0.1667, 0.1667, 0.1674], ["Si", 0.3333, 0.5, 0.1674], ["Si", 0.5, 0.8333, 0.1674], ["Si", 0.5, 0.3333, 0.1674], ["Si", 0.6667, 0.6667, 0.1674], ["Si", 0.8333, 0.0, 0.1674], ["Si", 0.6667, 0.1667, 0.1674], ["Si", 0.8333, 0.5, 0.1674], ["Si", 0.0, 0.8333, 0.1674], ["Si", 0.0, 0.3333, 0.1674], ["C", 1.0, 0.5, 0.1813], ["C", 0.1667, 0.8333, 0.1813], ["C", 0.0, 0.0, 0.1813], ["C", 0.1667, 0.3333, 0.1813], ["C", 0.3333, 0.6667, 0.1813], ["C", 0.3333, 0.1667, 0.1813], ["C", 0.5, 0.5, 0.1813], ["C", 0.6667, 0.8333, 0.1813], ["C", 0.5, 1.0, 0.1813], ["C", 0.6667, 0.3333, 0.1813], ["C", 0.8333, 0.6667, 0.1813], ["C", 0.8333, 0.1667, 0.1813], ["Si", 1.0, 0.5, 0.2232], ["Si", 0.1667, 0.8333, 0.2232], ["Si", 0.0, 0.0, 0.2232], ["Si", 0.1667, 0.3333, 0.2232], ["Si", 0.3333, 0.6667, 0.2232], ["Si", 0.3333, 0.1667, 0.2232], ["Si", 0.5, 0.5, 0.2232], ["Si", 0.6667, 0.8333, 0.2232], ["Si", 0.5, 1.0, 0.2232], ["Si", 0.6667, 0.3333, 0.2232], ["Si", 0.8333, 0.6667, 0.2232], ["Si", 0.8333, 0.1667, 0.2232], ["C", 0.1667, 0.6667, 0.2372], ["C", 0.3333, 0.0, 0.2372], ["C", 0.1667, 0.1667, 0.2372], ["C", 0.3333, 0.5, 0.2372], ["C", 0.5, 0.8333, 0.2372], ["C", 0.5, 0.3333, 0.2372], ["C", 0.6667, 0.6667, 0.2372], ["C", 0.8333, 0.0, 0.2372], ["C", 0.6667, 0.1667, 0.2372], ["C", 0.8333, 0.5, 0.2372], ["C", 0.0, 0.8333, 0.2372], ["C", 0.0, 0.3333, 0.2372], ["H", 0.1667, 0.6667, 0.2609], ["H", 0.3333, 0.0, 0.2609], ["H", 0.1667, 0.1667, 0.2609], ["H", 0.3333, 0.5, 0.2609], ["H", 0.5, 0.8333, 0.2609], ["H", 0.5, 0.3333, 0.2609], ["H", 0.6667, 0.6667, 0.2609], ["H", 0.8333, 0.0, 0.2609], ["H", 0.6667, 0.1667, 0.2609], ["H", 0.8333, 0.5, 0.2609], ["H", 0.0, 0.8333, 0.2609], ["H", 0.0, 0.3333, 0.2609], ["Y", 0.8295, 0.9982, 0.675], ["O", 0.5809, 0.0921, 0.9078], ["O", 0.1307, 0.0979, 0.7589], ["O", 0.1803, 0.8446, 0.6415], ["Y", 0.4785, 0.6496, 0.9358], ["O", 0.253, 0.4197, 0.8516], ["O", 0.5069, 0.5101, 0.6456], ["Y", 0.9796, 0.008, 0.7993], ["O", 0.4664, 0.8811, 0.8482], ["O", 0.2473, 0.9873, 0.6969], ["O", 0.6891, 0.5735, 0.8479], ["O", 0.4892, 0.2189, 0.8506], ["Y", 0.4008, 0.1503, 0.8046], ["O", 0.3434, 0.6584, 0.6427], ["Sm", 0.6825, 0.5943, 0.7987], ["O", 0.8451, 0.2946, 0.852], ["Sm", 0.6668, 0.8097, 0.7398], ["O", 0.2884, 0.9188, 0.7899], ["O", 0.209, 0.1721, 0.8888], ["O", 0.1815, 0.0689, 0.8251], ["Sm", 0.8381, 0.285, 0.8018], ["O", 0.1873, 0.8533, 0.9627], ["O", 0.8659, 0.3165, 0.7514], ["Y", 0.0824, 0.7174, 0.799], ["O", 0.0039, 0.5308, 0.9649], ["O", 0.0859, 0.7152, 0.8478], ["Y", 0.7393, 0.7736, 0.8734], ["O", 0.9528, 0.1834, 0.9081], ["O", 0.8155, 0.0302, 0.7629], ["Sm", 0.8678, 0.5315, 0.8631], ["O", 0.8348, 0.6591, 0.9617], ["Sm", 0.6335, 0.1078, 0.7421], ["O", 0.5281, 0.5079, 0.9035], ["Y", 0.2724, 0.6482, 0.7427], ["O", 0.3319, 0.1688, 0.6414], ["O", 0.3717, 0.314, 0.6965], ["Y", 0.8375, 0.3432, 0.6733], ["O", 0.2532, 0.6373, 0.7955], ["Sm", 0.1334, 0.1687, 0.9358], ["O", 0.6561, 0.2481, 0.7052], ["Y", 0.4716, 0.8556, 0.7997], ["O", 0.6137, 0.8224, 0.9034], ["Y", 0.1683, 0.1319, 0.6745], ["O", 0.586, 0.7296, 0.7896], ["Sm", 0.261, 0.4372, 0.8029], ["O", 0.5031, 0.6507, 0.7042], ["O", 0.6598, 0.5418, 0.7482], ["Y", 0.0793, 0.7133, 0.6771], ["O", 0.3322, 0.6703, 0.9638], ["O", 0.2367, 0.8863, 0.8996], ["Sm", 0.2245, 0.9676, 0.7447], ["O", 0.1267, 0.5737, 0.9045], ["O", 0.8655, 0.5478, 0.6964], ["Y", 0.4296, 0.3661, 0.7437], ["O", 0.1552, 0.3475, 0.9617], ["O", 0.8426, 0.1901, 0.9644], ["O", 0.0159, 0.1907, 0.6977], ["O", 0.6091, 0.1123, 0.801], ["Sm", 0.2663, 0.7291, 0.8727], ["Sm", 0.4154, 0.3641, 0.8675], ["Sm", 0.3226, 0.4876, 0.6747], ["O", 0.442, 0.1661, 0.7528], ["O", 0.9191, 0.7597, 0.8911], ["O", 0.8498, 0.6789, 0.6444], ["O", 0.2464, 0.4267, 0.7509], ["O", 0.469, 0.859, 0.7491], ["O", 0.4961, 0.0054, 0.6456], ["Sm", 0.4699, 0.8264, 0.676], ["O", 0.5085, 0.5037, 0.9647], ["Sm", 0.6964, 0.6195, 0.6797], ["Sm", 0.9746, 0.3788, 0.9315], ["O", 0.6545, 0.8251, 0.9636], ["O", 0.8573, 0.5002, 0.7988], ["Sm", 0.8546, 0.5186, 0.7436], ["O", 0.3233, 0.1687, 0.9611], ["Y", 0.0322, 0.706, 0.9301], ["O", 0.8306, 0.1711, 0.6446], ["O", 0.2441, 0.6605, 0.6956], ["Sm", 0.0281, 0.2266, 0.8616], ["Sm", 0.0187, 0.2187, 0.7442], ["O", 0.5222, 0.9934, 0.9649], ["O", 0.8168, 0.8219, 0.7038], ["Y", 0.4742, 0.1695, 0.6753], ["Y", 0.1136, 0.9514, 0.867], ["O", 0.6449, 0.3083, 0.9646], ["O", 0.8381, 0.4716, 0.9094], ["O", 0.1751, 0.3214, 0.6442], ["O", 0.9128, 0.7837, 0.792], ["O", 0.9882, 0.9944, 0.9621], ["O", 0.9111, 0.9813, 0.8512], ["O", 0.6567, 0.9793, 0.7047], ["Y", 0.3867, 0.0283, 0.936], ["Y", 0.6053, 0.1104, 0.8611], ["O", 0.4391, 0.3839, 0.7969], ["O", 0.0083, 0.5143, 0.6452], ["O", 0.031, 0.2544, 0.8061], ["O", 0.0884, 0.7005, 0.747], ["Y", 0.6668, 0.4732, 0.9364], ["Sm", 0.7073, 0.015, 0.9338], ["O", 0.6632, 0.3302, 0.645], ["O", 0.6563, 0.8325, 0.6458], ["O", 0.9963, 0.0004, 0.6435]]}, "structure_after_r2scan": {"lattice_angstrom": [[9.228, 5.328, 0.0], [-9.228, 5.328, 0.0], [0.0, 0.0, 45.113]], "sites_fractional": [["Si", 0.0025, 0.5019, 0.6076], ["Si", 0.1704, 0.8362, 0.6056], ["Si", 0.9976, 0.9967, 0.6065], ["Si", 0.1656, 0.328, 0.607], ["Si", 0.3324, 0.6639, 0.6067], ["Si", 0.3321, 0.1661, 0.6047], ["Si", 0.4983, 0.4995, 0.6083], ["Si", 0.6624, 0.8304, 0.6086], ["Si", 0.4992, 0.0026, 0.6081], ["Si", 0.6654, 0.3344, 0.6073], ["Si", 0.8382, 0.6696, 0.6078], ["Si", 0.8318, 0.1663, 0.6075], ["C", 0.1673, 0.6661, 0.5931], ["C", 0.3361, 0.0018, 0.5922], ["C", 0.1638, 0.1632, 0.5924], ["C", 0.3322, 0.4973, 0.5934], ["C", 0.4991, 0.8343, 0.5943], ["C", 0.5004, 0.3351, 0.5934], ["C", 0.6672, 0.6665, 0.5947], ["C", 0.83, 0.998, 0.5942], ["C", 0.6663, 0.1677, 0.5938], ["C", 0.834, 0.5002, 0.5941], ["C", 0.0012, 0.8335, 0.5927], ["C", 1.0, 0.333, 0.5942], ["Si", 0.1665, 0.6661, 0.5515], ["Si", 0.3342, 0.0002, 0.5511], ["Si", 0.1658, 0.1658, 0.5511], ["Si", 0.3332, 0.4992, 0.5517], ["Si", 0.5, 0.8338, 0.552], ["Si", 0.5005, 0.3341, 0.5516], ["Si", 0.6667, 0.6667, 0.5523], ["Si", 0.8323, 0.9993, 0.5519], ["Si", 0.6663, 0.1667, 0.5518], ["Si", 0.8334, 0.4999, 0.5519], ["Si", 0.0, 0.8334, 0.5513], ["Si", 1.0, 0.3334, 0.5519], ["C", 0.1667, 0.5, 0.5378], ["C", 0.3333, 0.8333, 0.5378], ["C", 0.1667, 1.0, 0.5378], ["C", 0.3333, 0.3333, 0.5378], ["C", 0.5, 0.6667, 0.5378], ["C", 0.5, 0.1667, 0.5378], ["C", 0.6667, 0.5, 0.5378], ["C", 0.8333, 0.8333, 0.5378], ["C", 0.6667, 1.0, 0.5378], ["C", 0.8333, 0.3333, 0.5378], ["C", 0.0, 0.6667, 0.5378], ["C", 0.0, 0.1667, 0.5378], ["Si", 0.1667, 0.5, 0.4958], ["Si", 0.3333, 0.8333, 0.4958], ["Si", 0.1667, 1.0, 0.4958], ["Si", 0.3333, 0.3333, 0.4958], ["Si", 0.5, 0.6667, 0.4958], ["Si", 0.5, 0.1667, 0.4958], ["Si", 0.6667, 0.5, 0.4958], ["Si", 0.8333, 0.8333, 0.4958], ["Si", 0.6667, 1.0, 0.4958], ["Si", 0.8333, 0.3333, 0.4958], ["Si", 0.0, 0.6667, 0.4958], ["Si", 0.0, 0.1667, 0.4958], ["C", 0.1667, 0.6667, 0.4819], ["C", 0.3333, 0.0, 0.4819], ["C", 0.1667, 0.1667, 0.4819], ["C", 0.3333, 0.5, 0.4819], ["C", 0.5, 0.8333, 0.4819], ["C", 0.5, 0.3333, 0.4819], ["C", 0.6667, 0.6667, 0.4819], ["C", 0.8333, 0.0, 0.4819], ["C", 0.6667, 0.1667, 0.4819], ["C", 0.8333, 0.5, 0.4819], ["C", 0.0, 0.8333, 0.4819], ["C", 0.0, 0.3333, 0.4819], ["Si", 0.1667, 0.6667, 0.44], ["Si", 0.3333, 0.0, 0.44], ["Si", 0.1667, 0.1667, 0.44], ["Si", 0.3333, 0.5, 0.44], ["Si", 0.5, 0.8333, 0.44], ["Si", 0.5, 0.3333, 0.44], ["Si", 0.6667, 0.6667, 0.44], ["Si", 0.8333, 0.0, 0.44], ["Si", 0.6667, 0.1667, 0.44], ["Si", 0.8333, 0.5, 0.44], ["Si", 0.0, 0.8333, 0.44], ["Si", 0.0, 0.3333, 0.44], ["C", 1.0, 0.5, 0.4262], ["C", 0.1667, 0.8333, 0.4262], ["C", 0.0, 0.0, 0.4262], ["C", 0.1667, 0.3333, 0.4262], ["C", 0.3333, 0.6667, 0.4262], ["C", 0.3333, 0.1667, 0.4262], ["C", 0.5, 0.5, 0.4262], ["C", 0.6667, 0.8333, 0.4262], ["C", 0.5, 1.0, 0.4262], ["C", 0.6667, 0.3333, 0.4262], ["C", 0.8333, 0.6667, 0.4262], ["C", 0.8333, 0.1667, 0.4262], ["Si", 1.0, 0.5, 0.3842], ["Si", 0.1667, 0.8333, 0.3842], ["Si", 0.0, 0.0, 0.3842], ["Si", 0.1667, 0.3333, 0.3842], ["Si", 0.3333, 0.6667, 0.3842], ["Si", 0.3333, 0.1667, 0.3842], ["Si", 0.5, 0.5, 0.3842], ["Si", 0.6667, 0.8333, 0.3842], ["Si", 0.5, 1.0, 0.3842], ["Si", 0.6667, 0.3333, 0.3842], ["Si", 0.8333, 0.6667, 0.3842], ["Si", 0.8333, 0.1667, 0.3842], ["C", 0.1667, 0.6667, 0.3702], ["C", 0.3333, 0.0, 0.3702], ["C", 0.1667, 0.1667, 0.3702], ["C", 0.3333, 0.5, 0.3702], ["C", 0.5, 0.8333, 0.3702], ["C", 0.5, 0.3333, 0.3702], ["C", 0.6667, 0.6667, 0.3702], ["C", 0.8333, 0.0, 0.3702], ["C", 0.6667, 0.1667, 0.3702], ["C", 0.8333, 0.5, 0.3702], ["C", 0.0, 0.8333, 0.3702], ["C", 0.0, 0.3333, 0.3702], ["H", 0.1667, 0.6667, 0.3465], ["H", 0.3333, 0.0, 0.3465], ["H", 0.1667, 0.1667, 0.3465], ["H", 0.3333, 0.5, 0.3465], ["H", 0.5, 0.8333, 0.3465], ["H", 0.5, 0.3333, 0.3465], ["H", 0.6667, 0.6667, 0.3465], ["H", 0.8333, 0.0, 0.3465], ["H", 0.6667, 0.1667, 0.3465], ["H", 0.8333, 0.5, 0.3465], ["H", 0.0, 0.8333, 0.3465], ["H", 0.0, 0.3333, 0.3465], ["Si", 0.001, 0.5054, 0.9998], ["Si", 0.1697, 0.8371, 0.0001], ["Si", 0.995, 0.9954, 0.9987], ["Si", 0.1693, 0.3418, 0.9992], ["Si", 0.3308, 0.6704, 0.0004], ["Si", 0.3351, 0.1693, 0.9984], ["Si", 0.4993, 0.4993, 0.0027], ["Si", 0.6615, 0.8264, 0.001], ["Si", 0.5061, 0.9984, 0.0018], ["Si", 0.6699, 0.3293, 0.0007], ["Si", 0.8325, 0.6639, 0.9992], ["Si", 0.8362, 0.1679, 0.0016], ["C", 0.166, 0.6696, 0.0143], ["C", 0.3373, 0.0035, 0.0132], ["C", 0.1658, 0.1679, 0.0117], ["C", 0.3338, 0.5032, 0.0146], ["C", 0.4991, 0.8311, 0.0153], ["C", 0.5011, 0.3313, 0.0136], ["C", 0.6687, 0.6653, 0.0146], ["C", 0.8311, 0.9969, 0.0137], ["C", 0.669, 0.1657, 0.0153], ["C", 0.8327, 0.4992, 0.014], ["C", 0.9996, 0.8323, 0.013], ["C", 0.0022, 0.3378, 0.0137], ["Si", 0.1663, 0.6671, 0.0558], ["Si", 0.334, 0.0008, 0.0555], ["Si", 0.1665, 0.1669, 0.0548], ["Si", 0.3329, 0.5006, 0.056], ["Si", 0.4998, 0.8326, 0.0563], ["Si", 0.4999, 0.3322, 0.0557], ["Si", 0.6677, 0.6667, 0.0561], ["Si", 0.8328, 0.9991, 0.0557], ["Si", 0.6672, 0.1666, 0.0564], ["Si", 0.8334, 0.5001, 0.0557], ["Si", 0.9996, 0.8328, 0.0553], ["Si", 0.0007, 0.3347, 0.0556], ["C", 0.1667, 0.5, 0.0696], ["C", 0.3333, 0.8333, 0.0696], ["C", 0.1667, 1.0, 0.0696], ["C", 0.3333, 0.3333, 0.0696], ["C", 0.5, 0.6667, 0.0696], ["C", 0.5, 0.1667, 0.0696], ["C", 0.6667, 0.5, 0.0696], ["C", 0.8333, 0.8333, 0.0696], ["C", 0.6667, 1.0, 0.0696], ["C", 0.8333, 0.3333, 0.0696], ["C", 0.0, 0.6667, 0.0696], ["C", 0.0, 0.1667, 0.0696], ["Si", 0.1667, 0.5, 0.1116], ["Si", 0.3333, 0.8333, 0.1116], ["Si", 0.1667, 1.0, 0.1116], ["Si", 0.3333, 0.3333, 0.1116], ["Si", 0.5, 0.6667, 0.1116], ["Si", 0.5, 0.1667, 0.1116], ["Si", 0.6667, 0.5, 0.1116], ["Si", 0.8333, 0.8333, 0.1116], ["Si", 0.6667, 1.0, 0.1116], ["Si", 0.8333, 0.3333, 0.1116], ["Si", 0.0, 0.6667, 0.1116], ["Si", 0.0, 0.1667, 0.1116], ["C", 0.1667, 0.6667, 0.1256], ["C", 0.3333, 0.0, 0.1256], ["C", 0.1667, 0.1667, 0.1256], ["C", 0.3333, 0.5, 0.1256], ["C", 0.5, 0.8333, 0.1256], ["C", 0.5, 0.3333, 0.1256], ["C", 0.6667, 0.6667, 0.1256], ["C", 0.8333, 0.0, 0.1256], ["C", 0.6667, 0.1667, 0.1256], ["C", 0.8333, 0.5, 0.1256], ["C", 0.0, 0.8333, 0.1256], ["C", 0.0, 0.3333, 0.1256], ["Si", 0.1667, 0.6667, 0.1674], ["Si", 0.3333, 0.0, 0.1674], ["Si", 0.1667, 0.1667, 0.1674], ["Si", 0.3333, 0.5, 0.1674], ["Si", 0.5, 0.8333, 0.1674], ["Si", 0.5, 0.3333, 0.1674], ["Si", 0.6667, 0.6667, 0.1674], ["Si", 0.8333, 0.0, 0.1674], ["Si", 0.6667, 0.1667, 0.1674], ["Si", 0.8333, 0.5, 0.1674], ["Si", 0.0, 0.8333, 0.1674], ["Si", 0.0, 0.3333, 0.1674], ["C", 1.0, 0.5, 0.1813], ["C", 0.1667, 0.8333, 0.1813], ["C", 0.0, 0.0, 0.1813], ["C", 0.1667, 0.3333, 0.1813], ["C", 0.3333, 0.6667, 0.1813], ["C", 0.3333, 0.1667, 0.1813], ["C", 0.5, 0.5, 0.1813], ["C", 0.6667, 0.8333, 0.1813], ["C", 0.5, 1.0, 0.1813], ["C", 0.6667, 0.3333, 0.1813], ["C", 0.8333, 0.6667, 0.1813], ["C", 0.8333, 0.1667, 0.1813], ["Si", 1.0, 0.5, 0.2232], ["Si", 0.1667, 0.8333, 0.2232], ["Si", 0.0, 0.0, 0.2232], ["Si", 0.1667, 0.3333, 0.2232], ["Si", 0.3333, 0.6667, 0.2232], ["Si", 0.3333, 0.1667, 0.2232], ["Si", 0.5, 0.5, 0.2232], ["Si", 0.6667, 0.8333, 0.2232], ["Si", 0.5, 1.0, 0.2232], ["Si", 0.6667, 0.3333, 0.2232], ["Si", 0.8333, 0.6667, 0.2232], ["Si", 0.8333, 0.1667, 0.2232], ["C", 0.1667, 0.6667, 0.2372], ["C", 0.3333, 0.0, 0.2372], ["C", 0.1667, 0.1667, 0.2372], ["C", 0.3333, 0.5, 0.2372], ["C", 0.5, 0.8333, 0.2372], ["C", 0.5, 0.3333, 0.2372], ["C", 0.6667, 0.6667, 0.2372], ["C", 0.8333, 0.0, 0.2372], ["C", 0.6667, 0.1667, 0.2372], ["C", 0.8333, 0.5, 0.2372], ["C", 0.0, 0.8333, 0.2372], ["C", 0.0, 0.3333, 0.2372], ["H", 0.1667, 0.6667, 0.2609], ["H", 0.3333, 0.0, 0.2609], ["H", 0.1667, 0.1667, 0.2609], ["H", 0.3333, 0.5, 0.2609], ["H", 0.5, 0.8333, 0.2609], ["H", 0.5, 0.3333, 0.2609], ["H", 0.6667, 0.6667, 0.2609], ["H", 0.8333, 0.0, 0.2609], ["H", 0.6667, 0.1667, 0.2609], ["H", 0.8333, 0.5, 0.2609], ["H", 0.0, 0.8333, 0.2609], ["H", 0.0, 0.3333, 0.2609], ["Y", 0.8232, 0.9935, 0.6741], ["O", 0.5751, 0.078, 0.9093], ["O", 0.1209, 0.0961, 0.7598], ["O", 0.1827, 0.8439, 0.6411], ["Y", 0.4519, 0.6286, 0.9379], ["O", 0.2462, 0.4426, 0.8544], ["O", 0.494, 0.5012, 0.6449], ["Y", 0.9613, 0.9969, 0.8002], ["O", 0.4501, 0.87, 0.8475], ["O", 0.2532, 0.9836, 0.6948], ["O", 0.6568, 0.5621, 0.85], ["O", 0.4489, 0.182, 0.8515], ["Y", 0.3786, 0.1289, 0.8046], ["O", 0.3356, 0.6567, 0.6428], ["Sm", 0.6599, 0.5772, 0.7995], ["O", 0.8217, 0.2711, 0.8531], ["Sm", 0.6563, 0.7958, 0.7401], ["O", 0.2773, 0.9048, 0.7868], ["O", 0.1862, 0.1612, 0.8866], ["O", 0.1533, 0.0191, 0.8227], ["Sm", 0.8249, 0.2707, 0.8025], ["O", 0.1803, 0.8501, 0.9635], ["O", 0.8567, 0.314, 0.7517], ["Y", 0.0642, 0.7172, 0.799], ["O", 0.9999, 0.5219, 0.9634], ["O", 0.0835, 0.7184, 0.8471], ["Y", 0.7251, 0.7655, 0.874], ["O", 0.9296, 0.1708, 0.9096], ["O", 0.7974, 0.0231, 0.7665], ["Sm", 0.8595, 0.5198, 0.8634], ["O", 0.8277, 0.6508, 0.962], ["Sm", 0.6173, 0.1009, 0.7431], ["O", 0.4859, 0.48, 0.9076], ["Y", 0.2497, 0.6408, 0.7435], ["O", 0.3301, 0.1668, 0.6407], ["O", 0.3626, 0.3056, 0.6966], ["Y", 0.8314, 0.3379, 0.6722], ["O", 0.2252, 0.6317, 0.7952], ["Sm", 0.1257, 0.1741, 0.9363], ["O", 0.6544, 0.2584, 0.7059], ["Y", 0.4498, 0.845, 0.7995], ["O", 0.5827, 0.7915, 0.903], ["Y", 0.164, 0.1242, 0.6726], ["O", 0.533, 0.6903, 0.7905], ["Sm", 0.2592, 0.4445, 0.8037], ["O", 0.4996, 0.6553, 0.702], ["O", 0.632, 0.5308, 0.747], ["Y", 0.0642, 0.7047, 0.6742], ["O", 0.3248, 0.6791, 0.9645], ["O", 0.226, 0.8655, 0.9011], ["Sm", 0.2005, 0.9533, 0.7429], ["O", 0.0452, 0.5434, 0.8994], ["O", 0.8575, 0.5428, 0.6946], ["Y", 0.4067, 0.3488, 0.744], ["O", 0.1755, 0.3605, 0.963], ["O", 0.8426, 0.1717, 0.9657], ["O", 0.0152, 0.187, 0.6961], ["O", 0.5875, 0.0996, 0.8], ["Sm", 0.2494, 0.6945, 0.8726], ["Sm", 0.4111, 0.3637, 0.8667], ["Sm", 0.2993, 0.4785, 0.6759], ["O", 0.4257, 0.1555, 0.7525], ["O", 0.9048, 0.748, 0.8921], ["O", 0.8536, 0.6787, 0.6439], ["O", 0.2353, 0.4239, 0.7499], ["O", 0.4534, 0.8451, 0.7475], ["O", 0.4988, 0.0123, 0.6451], ["Sm", 0.4524, 0.8279, 0.6772], ["O", 0.4991, 0.4992, 0.9668], ["Sm", 0.6837, 0.6137, 0.678], ["Sm", 0.8827, 0.3445, 0.9307], ["O", 0.6416, 0.8044, 0.9647], ["O", 0.8427, 0.4934, 0.8036], ["Sm", 0.8323, 0.5091, 0.7419], ["O", 0.3347, 0.1689, 0.961], ["Y", 0.0253, 0.7045, 0.9321], ["O", 0.827, 0.1673, 0.6441], ["O", 0.2208, 0.6466, 0.6963], ["Sm", 0.014, 0.219, 0.8631], ["Sm", 0.0057, 0.2119, 0.7436], ["O", 0.5219, 0.994, 0.9657], ["O", 0.8215, 0.8231, 0.7042], ["Y", 0.4728, 0.1739, 0.6746], ["Y", 0.1053, 0.9356, 0.8677], ["O", 0.6782, 0.3203, 0.9642], ["O", 0.7443, 0.4106, 0.9033], ["O", 0.1664, 0.3109, 0.6431], ["O", 0.8869, 0.7727, 0.7876], ["O", 0.9847, 0.9857, 0.9623], ["O", 0.8917, 0.9644, 0.8505], ["O", 0.6584, 0.9812, 0.7052], ["Y", 0.3778, 0.0133, 0.9368], ["Y", 0.5845, 0.0973, 0.8631], ["O", 0.4219, 0.3618, 0.7983], ["O", 0.0041, 0.5073, 0.6446], ["O", 0.0267, 0.2456, 0.8077], ["O", 0.0684, 0.6907, 0.7473], ["Y", 0.6427, 0.4664, 0.9382], ["Sm", 0.6997, 0.9909, 0.9344], ["O", 0.6614, 0.3318, 0.6445], ["O", 0.6535, 0.8266, 0.6458], ["O", 0.9903, 0.9936, 0.643]]}, "definitions": "The barrier for holes is the channel's valence edge less the insulator's, and that for electrons is the insulator's conduction edge less the channel's. By our own rule, the glass's valence edge passes over one filled level for every 20 anions, which in oxides usually puts it 0.2 to 0.7 eV under the highest, and with nitrogen can put it further. Its conduction edge passes over up to as many empty levels that are spread over fewer than ten atoms.", "notes_on_the_results": {"caveats": ["Half or more of this design's stacks partly crystallised, so its mean barriers aren't those of a wholly amorphous insulator."]}, "run_times": ["r²SCAN and HSE06 on the channel's crystal in our DFT code (8 atoms): 8 s on 16 vCPUs (Intel Xeon).", "melt, quench and vibrations of the glass with PET-MAD, 6 runs (95 atoms): 977 to 1,296 s each on 4 vCPUs (AMD EPYC, Intel Xeon).", "r²SCAN relaxation of the glass in our DFT code, 6 runs (95 atoms): 99 to 874 s each on 16 vCPUs (AMD EPYC, Intel Xeon).", "levels of the glass in our DFT code, once with HSE06 and twice with dielectric-dependent PBE0, 6 runs (95 atoms): 330 to 660 s each on 16 vCPUs (Intel Xeon).", "melt and quench of the insulator on the channel with PET-MAD, 10 runs (270 atoms): 1,157 to 1,485 s each on 16 vCPUs (AMD EPYC).", "r²SCAN relaxation of the stack in our DFT code, 10 runs (366 atoms): 312 to 832 s each on 16 vCPUs (Intel Xeon)."]}